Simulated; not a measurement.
{"series": "Atoms on a site of S, beside a vacancy on a site of S across the layer, in monolayer SnS₂", "what_changes": "what is put in", "about": "These values are gathered from the members' own records, and the series may have further members that aren't given here. A pair of members is compared in the methods that have both. The methods disagree on it if two put it in opposite orders, each by more than any stated margin, and it's otherwise too close to tell if one is within that margin. Signs are counted likewise. A percentage is null where the mean size is within the margin. Agreement between methods doesn't show that they're right.", "quantities": [{"quantity": "the neutral defect's formation energy, with every element from its own phase, in eV", "methods_and_checks": ["Plane-wave DFT, of single defects or pairs in free-standing monolayers, in cells of 72 to 252 sites at Γ, with no spin–orbit coupling. Each charge's lowest shape and spin was searched for, and charged cells are corrected to a lone defect. HSE06, r²SCAN+rVV10 and rev-vdW-DF2 are relaxed on their own lattices. The screened hybrid, whose exact exchange follows the sheet's screening, is a single point on HSE06's structure. X_Y is X on a site of Y, v a vacancy, ad an adatom and i an interstitial. The levels missed their lab check, by about 15% of the gap against 12 that were measured on substrates, and ordered those no better than chance. HSE06's type of doping was right in 24 of 26 cases. No formation energy was checked against a measurement."], "members": [{"member": "v_S–v_S(across)", "note": "The defect bends or strains the whole cell, so its energies depend on the cell's size, and a substrate would change them.", "HSE06": 2.42, "r²SCAN+rVV10": 2.85, "rev-vdW-DF2": 1.99}, {"member": "C_S–v_S(across)", "note": "At the charge 0 the same atoms were 0.6 eV lower as another defect, in HSE06, which isn't counted.", "HSE06": 5.71, "r²SCAN+rVV10": 5.87, "rev-vdW-DF2": 5.38}, {"member": "N_S–v_S(across)", "HSE06": 3.86, "r²SCAN+rVV10": 3.78, "rev-vdW-DF2": 3.38}, {"member": "O_S–v_S(across)", "HSE06": 0.66, "r²SCAN+rVV10": 0.63, "rev-vdW-DF2": 0.13}, {"member": "F_S–v_S(across)", "HSE06": -0.7, "r²SCAN+rVV10": -0.72, "rev-vdW-DF2": -1.19}, {"member": "P_S–v_S(across)", "HSE06": 3.05, "r²SCAN+rVV10": 3.28, "rev-vdW-DF2": 2.78}, {"member": "Cl_S–v_S(across)", "HSE06": 1.17, "r²SCAN+rVV10": 1.08, "rev-vdW-DF2": 0.53}, {"member": "Se_S–v_S(across)", "HSE06": 1.94, "r²SCAN+rVV10": 2.21, "rev-vdW-DF2": 1.71}, {"member": "Sn_S–v_S(across)", "HSE06": 2.36, "r²SCAN+rVV10": 2.75, "rev-vdW-DF2": 1.64}], "agreement": {"margin": 0.1, "all methods": {"on_each_member's_sign": {"agree": 9, "disagree": 0}, "on_each_pair's_order": {"agree": 34, "disagree": 0, "too_close_to_tell": 2}}, "r²SCAN+rVV10 against HSE06": {"on_each_member's_sign": {"agree": 9, "disagree": 0}, "on_each_pair's_order": {"agree": 35, "disagree": 0, "too_close_to_tell": 1}, "mean_difference": 0.14, "mean_absolute_difference_as_percent_of_the_mean_size": 7.8, "mean_absolute_difference_in_changes_between_members_as_percent_of_their_mean_size": 11.0}, "rev-vdW-DF2 against HSE06": {"on_each_member's_sign": {"agree": 9, "disagree": 0}, "on_each_pair's_order": {"agree": 34, "disagree": 0, "too_close_to_tell": 2}, "mean_difference": -0.458, "mean_absolute_difference_as_percent_of_the_mean_size": 18.8, "mean_absolute_difference_in_changes_between_members_as_percent_of_their_mean_size": 8.9}}}, {"quantity": "the (+1/0) level, in eV above the middle of each method's own gap", "methods_and_checks": ["Plane-wave DFT, of single defects or pairs in free-standing monolayers, in cells of 72 to 252 sites at Γ, with no spin–orbit coupling. Each charge's lowest shape and spin was searched for, and charged cells are corrected to a lone defect. HSE06, r²SCAN+rVV10 and rev-vdW-DF2 are relaxed on their own lattices. The screened hybrid, whose exact exchange follows the sheet's screening, is a single point on HSE06's structure. X_Y is X on a site of Y, v a vacancy, ad an adatom and i an interstitial. The levels missed their lab check, by about 15% of the gap against 12 that were measured on substrates, and ordered those no better than chance. HSE06's type of doping was right in 24 of 26 cases. No formation energy was checked against a measurement."], "members": [{"member": "v_S–v_S(across)", "note": "HSE06's gap is 2.52 eV.", "HSE06": -0.04, "screened hybrid": -0.01, "r²SCAN+rVV10": -0.02, "rev-vdW-DF2": -0.13}, {"member": "C_S–v_S(across)", "note": "HSE06's gap is 2.52 eV. At the charge 0 the same atoms were 0.6 eV lower as another defect, in HSE06, which isn't counted.", "HSE06": 0.36, "screened hybrid": 0.4, "r²SCAN+rVV10": 0.28, "rev-vdW-DF2": 0.12}, {"member": "N_S–v_S(across)", "note": "HSE06's gap is 2.52 eV.", "HSE06": 0.64, "screened hybrid": 0.58, "r²SCAN+rVV10": 0.48, "rev-vdW-DF2": 0.4}, {"member": "O_S–v_S(across)", "note": "HSE06's gap is 2.52 eV.", "HSE06": 0.07, "screened hybrid": 0.09, "r²SCAN+rVV10": 0.04, "rev-vdW-DF2": -0.05}, {"member": "F_S–v_S(across)", "note": "HSE06's gap is 2.52 eV. At the charge +1, r²SCAN+rVV10 has another shape or spin than HSE06, and rev-vdW-DF2 starts from that.", "HSE06": 0.21, "screened hybrid": 0.17, "r²SCAN+rVV10": 0.18, "rev-vdW-DF2": 0.06}, {"member": "P_S–v_S(across)", "note": "HSE06's gap is 2.52 eV.", "HSE06": 0.57, "screened hybrid": 0.5, "r²SCAN+rVV10": 0.4, "rev-vdW-DF2": 0.34}, {"member": "Cl_S–v_S(across)", "note": "HSE06's gap is 2.52 eV.", "HSE06": 0.27, "screened hybrid": 0.23, "r²SCAN+rVV10": 0.17, "rev-vdW-DF2": 0.04}, {"member": "Se_S–v_S(across)", "note": "HSE06's gap is 2.52 eV.", "HSE06": 0.07, "screened hybrid": 0.08, "r²SCAN+rVV10": 0.03, "rev-vdW-DF2": -0.08}, {"member": "Sn_S–v_S(across)", "note": "HSE06's gap is 2.52 eV. At the charge +1 the same atoms were 0.4 eV lower as another defect, in r²SCAN+rVV10's rough search, though against the neutral state the counted one then gained most of that in the main cell.", "HSE06": -0.1, "screened hybrid": -0.08, "r²SCAN+rVV10": -0.07, "rev-vdW-DF2": -0.18}], "agreement": {"margin": 0.1, "all methods": {"on_each_member's_sign": {"agree": 3, "disagree": 0, "too_close_to_tell": 6}, "on_each_pair's_order": {"agree": 23, "disagree": 0, "too_close_to_tell": 13}}, "screened hybrid against HSE06": {"on_each_member's_sign": {"agree": 5, "disagree": 0, "too_close_to_tell": 4}, "on_each_pair's_order": {"agree": 26, "disagree": 0, "too_close_to_tell": 10}, "mean_difference": -0.01, "mean_absolute_difference_as_percent_of_the_mean_size": 14.2, "mean_absolute_difference_in_changes_between_members_as_percent_of_their_mean_size": 16.0}, "r²SCAN+rVV10 against HSE06": {"on_each_member's_sign": {"agree": 5, "disagree": 0, "too_close_to_tell": 4}, "on_each_pair's_order": {"agree": 27, "disagree": 0, "too_close_to_tell": 9}, "mean_difference": -0.0622, "mean_absolute_difference_as_percent_of_the_mean_size": 28.3, "mean_absolute_difference_in_changes_between_members_as_percent_of_their_mean_size": 27.5}, "rev-vdW-DF2 against HSE06": {"on_each_member's_sign": {"agree": 3, "disagree": 0, "too_close_to_tell": 6}, "on_each_pair's_order": {"agree": 26, "disagree": 0, "too_close_to_tell": 10}, "mean_difference": -0.17, "mean_absolute_difference_as_percent_of_the_mean_size": 65.7, "mean_absolute_difference_in_changes_between_members_as_percent_of_their_mean_size": 25.0}}}, {"quantity": "the (0/-1) level, in eV above the middle of each method's own gap", "methods_and_checks": ["Plane-wave DFT, of single defects or pairs in free-standing monolayers, in cells of 72 to 252 sites at Γ, with no spin–orbit coupling. Each charge's lowest shape and spin was searched for, and charged cells are corrected to a lone defect. HSE06, r²SCAN+rVV10 and rev-vdW-DF2 are relaxed on their own lattices. The screened hybrid, whose exact exchange follows the sheet's screening, is a single point on HSE06's structure. X_Y is X on a site of Y, v a vacancy, ad an adatom and i an interstitial. The levels missed their lab check, by about 15% of the gap against 12 that were measured on substrates, and ordered those no better than chance. HSE06's type of doping was right in 24 of 26 cases. No formation energy was checked against a measurement."], "members": [{"member": "v_S–v_S(across)", "note": "HSE06's gap is 2.52 eV.", "HSE06": 1.47, "screened hybrid": 1.44, "r²SCAN+rVV10": 1.32}, {"member": "C_S–v_S(across)", "note": "HSE06's gap is 2.52 eV. At the charge 0 the same atoms were 0.6 eV lower as another defect, in HSE06, which isn't counted.", "HSE06": 1.13, "screened hybrid": 1.07, "r²SCAN+rVV10": 1.02, "rev-vdW-DF2": 0.98}, {"member": "N_S–v_S(across)", "note": "HSE06's gap is 2.52 eV.", "HSE06": 0.87, "screened hybrid": 0.9, "r²SCAN+rVV10": 0.84, "rev-vdW-DF2": 0.71}, {"member": "O_S–v_S(across)", "note": "HSE06's gap is 2.52 eV.", "HSE06": 1.38, "screened hybrid": 1.34, "r²SCAN+rVV10": 1.22, "rev-vdW-DF2": 1.1}, {"member": "F_S–v_S(across)", "note": "HSE06's gap is 2.52 eV.", "HSE06": 0.79, "screened hybrid": 0.84, "r²SCAN+rVV10": 0.84, "rev-vdW-DF2": 0.67}, {"member": "P_S–v_S(across)", "note": "HSE06's gap is 2.52 eV.", "HSE06": 0.81, "screened hybrid": 0.84, "r²SCAN+rVV10": 0.78, "rev-vdW-DF2": 0.66}, {"member": "Cl_S–v_S(across)", "note": "HSE06's gap is 2.52 eV.", "HSE06": 0.79, "screened hybrid": 0.83, "r²SCAN+rVV10": 0.83, "rev-vdW-DF2": 0.65}, {"member": "Se_S–v_S(across)", "note": "HSE06's gap is 2.52 eV.", "HSE06": 1.34, "screened hybrid": 1.32, "r²SCAN+rVV10": 1.19}, {"member": "Sn_S–v_S(across)", "note": "HSE06's gap is 2.52 eV.", "HSE06": 1.44, "screened hybrid": 1.4, "r²SCAN+rVV10": 1.31}], "agreement": {"margin": 0.1, "all methods": {"on_each_member's_sign": {"agree": 9, "disagree": 0}, "on_each_pair's_order": {"agree": 25, "disagree": 0, "too_close_to_tell": 11}}, "screened hybrid against HSE06": {"on_each_member's_sign": {"agree": 9, "disagree": 0}, "on_each_pair's_order": {"agree": 25, "disagree": 0, "too_close_to_tell": 11}, "mean_difference": -0.00444, "mean_absolute_difference_as_percent_of_the_mean_size": 3.4, "mean_absolute_difference_in_changes_between_members_as_percent_of_their_mean_size": 14.0}, "r²SCAN+rVV10 against HSE06": {"on_each_member's_sign": {"agree": 9, "disagree": 0}, "on_each_pair's_order": {"agree": 25, "disagree": 0, "too_close_to_tell": 11}, "mean_difference": -0.0744, "mean_absolute_difference_as_percent_of_the_mean_size": 8.5, "mean_absolute_difference_in_changes_between_members_as_percent_of_their_mean_size": 27.9}, "rev-vdW-DF2 against HSE06": {"on_each_member's_sign": {"agree": 6, "disagree": 0}, "on_each_pair's_order": {"agree": 9, "disagree": 0, "too_close_to_tell": 6}, "mean_difference": -0.167, "mean_absolute_difference_as_percent_of_the_mean_size": 17.3, "mean_absolute_difference_in_changes_between_members_as_percent_of_their_mean_size": 21.3}}}]}